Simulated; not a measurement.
{"formula": "TaGa2Al", "space_group": "I-4m2", "property": "electric field gradients and quadrupole couplings", "method": {"name": "r²SCAN", "program": "dft", "known_error": "In our tests on 74 crystals, 83 quadrupole couplings of various elements lay typically 10% from the measured ones, and within 25% four times in five, though small ones can be far off."}, "notes": ["The gradients are for atoms at rest. Vzz is the tensor's principal value of largest size. A coupling is the size of eQVzz/h, for the isotope's tabulated quadrupole moment Q (Stone, IAEA, INDC(NDS)-0833, 2021). A site's number counts its element's sites in the structure's order.", "Spin–orbit coupling is left out, which can move the gradients at and beside Ta. In our tests it moved some heavy elements' by next to nothing, and Bi's in Bi₂Se₃ by over half."], "caution": "Some of these results are doubtful; see the notes after them.", "values": {"sites": {"Ta": {"Vzz_1e21_V_per_m2": -19.5, "asymmetry": 0.0, "isotope": "181Ta", "quadrupole_coupling_size_MHz": 1496, "highest_NQR_line_MHz": 321}, "Ga1": {"Vzz_1e21_V_per_m2": 13.6, "asymmetry": 0.0, "isotope": "69Ga", "quadrupole_coupling_size_MHz": 56.1, "highest_NQR_line_MHz": 28.0}, "Ga2": {"Vzz_1e21_V_per_m2": -0.07, "asymmetry": 0.0, "isotope": "69Ga", "quadrupole_coupling_size_MHz": 0.287, "highest_NQR_line_MHz": 0.144}, "Al": {"Vzz_1e21_V_per_m2": -1.12, "asymmetry": 0.0, "Vzz_axis": "along c", "isotope": "27Al", "quadrupole_coupling_size_MHz": 3.96, "highest_NQR_line_MHz": 1.19}}}, "structure": {"cell": {"a": 3.792, "c": 8.642}, "sites": [["Ta", "2a", 0, 0, 0], ["Ga", "2b", 0, 0, 0.5], ["Ga", "2c", 0, 0.5, 0.25], ["Al", "2d", 0, 0.5, 0.75]], "relaxed_in": "r²SCAN", "starting_structure": "a calculated one from the Alexandria database"}, "ground_state": {"method": "r²SCAN", "program": "dft", "energy_above_hull_meV_per_atom": 0, "magnetic_order": "none"}, "notes_on_the_results": {"notes": ["By Löwdin's projections, Al's p orbital along the axis of Vzz holds 0.76 electrons, and the two across it 0.67 each on average. These counts move charge from anions to cations, so they compare only between sites with like neighbours, and to about 0.03 electron. In our tests an imbalance of under 0.2 electron followed the gradient poorly.", "At Ta, Ga1 and Ga2, a coarser mesh of k-points may change the gradient by up to a quarter, or by 0.04 × 10²¹ V/m² where it is small."]}, "run_times": {"this_property": ["r²SCAN single point with electric field gradients (4 atoms, 16,200 k-points): 18 s on 16 vCPUs (AMD EPYC).", "r²SCAN single point with electric field gradients (4 atoms, 6,912 k-points): 31 s on 4 vCPUs (AMD EPYC).", "r²SCAN single point (4 atoms, 3,888 k-points): 18 s on 4 vCPUs (AMD EPYC).", "Together these used 8.1 vCPU-minutes."]}}